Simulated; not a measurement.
{"title": "HF breaking the Si–N back bond (to *N) of (*N)₂(*NH)SiCl, on β-Si₃N₄(0001) with 6.0 Cl and 6.0 NH per nm²", "sort": "cleavage of a back bond", "process": "chemical etching, by neutral molecules or atoms in a vacuum, with no ions, light or solvent", "equation": "(*N)₂(*NH)SiCl + HF(g) → (*N)(*NH)SiClF + *NH", "notation": "A star marks an atom that is bound to the rest of the solid, a dot a dangling bond, and (g) one molecule or atom in the gas.", "surface": "β-Si₃N₄(0001) with 6.0 Cl and 6.0 NH per nm².", "molecules": ["HF, hydrogen fluoride"], "series": [{"series": "A molecule breaks one of a surface atom's bonds (the proton's relay: none; the surface: β-Si₃N₄(0001) with 6.0 Cl and 6.0 NH per nm²; the site: 1; the bond: to *N (a back bond); the atom's end groups: Cl; the atom's bonds to the solid: 3)", "what_changes": "the etchant", "here": "HF"}, {"series": "A molecule breaks one of a surface atom's bonds (the etchant: HF; the surface: β-Si₃N₄(0001) with 6.0 Cl and 6.0 NH per nm²; the site: 1; the bond: to *N (a back bond); the atom's end groups: Cl; the atom's bonds to the solid: 3)", "what_changes": "the proton's relay", "here": "none"}, {"series": "A molecule breaks one of a surface atom's bonds (the etchant: HF; the proton's relay: none; the surface: β-Si₃N₄(0001) with 6.0 Cl and 6.0 NH per nm²; the site: 1; the atom's end groups: Cl; the atom's bonds to the solid: 3; the kind of bond: one to the solid)", "what_changes": "the bond", "here": "to *N (a back bond)"}, {"series": "A molecule breaks one of a surface atom's bonds (the etchant: HF; the proton's relay: none; the atom's end groups: Cl; the atom's bonds to the solid: 3; the kind of bond: one to the solid)", "what_changes": "the surface and its site, and where an atom has unlike bonds the one that breaks", "here": "β-Si₃N₄(0001) with 6.0 Cl and 6.0 NH per nm²; site 1; (*N)₂(*NH)SiCl; bond to *N (a back bond)"}, {"series": "A molecule breaks one of a surface atom's bonds (the etchant: HF; the proton's relay: none; the surface: β-Si₃N₄(0001) with 6.0 Cl and 6.0 NH per nm²; the site: 1; the atom's end groups at first: Cl; the kind of bond: one to the solid; the earlier steps' gas: HCl)", "what_changes": "the number of earlier steps on that atom, and where an atom has unlike bonds the one that breaks", "here": "0, (*N)₂(*NH)SiCl, bond to *N (a back bond)"}], "method": {"slab": "The slab was cut from the bulk crystal, with five atomic planes. Its lowest layers are held at the bulk's places, and their cut bonds are capped with H. Its top was annealed with the learned potential PET-MAD-S 1.6, and r²SCAN+rVV10 then chose among several forms. For this record DFT relaxed all but the 60 held atoms of the slab's 141 (Si₄₅N₆₀H₂₇Cl₉), in a periodic cell of 13.16 by 13.16 Å at 120° (1.50 nm²) that is 25 Å high. The cell's sides and the held atoms' places were set beforehand, with our DFT code, another plane-wave PAW code.", "dft": "Plane-wave PAW DFT in VASP 6.6.1, with a cutoff of 500 eV, the Γ point alone, Gaussian smearing of 0.01 eV and a dipole correction. Each gas is one molecule in a box, at the same cutoff. The PAW datasets are VASP's Cl_h, F_GW_new, H_GW, N_GW_new and Si, whose projectors are applied in real space on slabs. Structures were converged on r²SCAN+rVV10's own forces, to 0.03 eV/Å unless a doubt says otherwise, by our optimiser, in which a learned potential only chooses the next point. Each energy is then a single point from a fresh start, with its total moment held at a whole number. Where a closed shell on a slab had orbitals that polarise easily, or a narrow gap, a start with opposed moments was tried too, and a triplet if that won, if the gap was narrow or, in r²SCAN+rVV10, if one atom had filled and empty levels close together. A molecule with a small gap was tried at other total moments. Other methods began from r²SCAN+rVV10's moments, and on a slab kept an open shell's total. The lowest state is given, and that search can miss a lower one. The values in HSE06-D3(BJ), rev-vdW-DF2 and RPBE are such single points on r²SCAN+rVV10's structures, and not those methods' own minima or saddles. RPBE has no dispersion term, so can put a state that dispersion binds, as it does a large adsorbed molecule, far too high. Short launches in RPBE start each run, seed its spins, and print the charges of r²SCAN+rVV10's orbitals, which they then hold still. Their energies and forces, of which VASP can warn, aren't used. HSE06's exact exchange is on VASP's coarser grid (PRECFOCK = Fast), which by an estimate puts about 1% of such cases off by 0.02 to 0.05 eV, or over 10% of a small value.", "search": "Paths were searched with the potential PET-MAD (PET-MAD-S 1.6, learned from r²SCAN without spin), with D3(BJ) added. From 2 choices of reacting atoms it relaxed 96 poses with the bonds half made, tried to climb from 2 of them to saddles, and drove the bonds from 10 other starts, and found 8 paths, repeats included. 4 of the lowest paths were then tried in DFT. The record gives one that runs downhill from the gas if there is one, and otherwise the lowest, preferring those without side reactions. Each saddle has a negative curvature in DFT, and was followed down on both sides. A lower path, or another reaction altogether, may exist. Any barrier between the gas and the path's start wasn't searched for in DFT. Beside those counts, a second search from 23 new starts, with another learned potential, offered DFT two further paths. The lowest product was also sought by a second search, from new starts.", "clusters": "A value “on a cluster” is the slab's in HSE06-D3(BJ), plus the named method's less HSE06-D3(BJ)'s on H11ClFN3Si3, which is cut from each structure around the reacting atoms, with H on its 9 cut bonds. A gas is its own cluster. Those runs are PySCF's, all-electron and scalar-relativistic (X2C), with density fitting and no counterpoise correction. The functionals are in x2c-TZVPPall with added diffuse functions, and the VV10 and rVV10 terms are evaluated on densities that were converged without them. CCSD(T) is on restricted Hartree–Fock orbitals in x2c-TZVPPall, with a frozen core, and without the empty natural orbitals that MP2 and HSE06 hardly fill. MP2 adds those orbitals and the step to x2c-QZVPPall with diffuse functions, without extrapolating. Whatever the cluster leaves out, such as most of a molecule's binding by dispersion, stays the hybrid's. As a test of the cut, the change from r²SCAN+rVV10 to HSE06-D3(BJ) in the barrier differs by 0.06 eV between cluster and slab, or 4% of that value. In six steps of deposition, ωB97M-V's values on a cluster lay a mean 0.07 eV (6%) from its values on the whole slab in our DFT code, mostly binding more, and 0.19 eV (25%) for one adsorption.", "zero_point_terms": "They are harmonic, from the vibrations of 10 atoms at and around the reacting bonds, with all the others held. DFT's are from central differences of 0.03 Å, which soften the turning of an X–H, so that a free H₂'s or HF's reads up to about 200i cm⁻¹. "}, "known_errors": ["Where 17 saddles from the same search were set against experiments, mostly for small molecules on silicon and metals, r²SCAN+rVV10's energy from the gas was off by 0.38 eV on average (70% of their mean size), and too low in 16. Against seven measured activation energies of eliminations from silanes, halodisilanes and germanes in the gas, r²SCAN+rVV10 with zero-point terms was off by 0.18 eV on average (8%), and missed our mark on the changes between like reactions (0.28 eV off, or about 100% of their mean size). On those molecules ωB97M-V (7%) and CCSD(T) (5%) met our marks. The highest step of one atom's removal didn't predict the measured activation energies of eight whole etches of Si and SiO₂, and missed our mark. Three of those, all by halogens or their atoms, had a stage for which no path to a stable product was found, and the other five were off by 0.8 eV on average (about 80%). These checks, and any counts of repeated searches, are from calculations in our DFT code, another code. The quickest 26 of 28 steps that were searched afresh in both codes had the same sort of outcome, though in one a search found only a part of the path. Their r²SCAN+rVV10 barriers and other energies differed by a mean 0.018 eV (under 2%), and by at most 0.05 eV but for two reaction energies (0.13 and 0.28 eV), whose searches probably found different products. The other 2 weren't compared.", "In a random 44 steps with a whole barrier, a harder search from another seed moved that by a mean 0.04 eV (3%), and lowered no highest saddle by over 0.05 eV, but in two it found only a barrier 0.3 or 0.5 eV (5 or 48%) higher. Of eight with a partial or stray path, it lowered one by 1.05 eV (75% of those barriers' mean). Of 11 with no barrier, it gave a saddle in one. ", "Energies are electronic ones, extrapolated to no smearing, with no zero-point, thermal or entropy terms and no spin–orbit coupling. They hold for this slab and coverage, and the slab's size wasn't varied for this case."], "doubts": ["Some of these results are doubtful; see the notes after them."], "reacting_bonds": {"mechanism_searched": "The reacting Si atom gains F, and the N atom from which it parts gains H.", "site_and_mechanism": "directly", "bonds_to_form": ["Si85–F142", "N79–H143"], "bonds_to_break": ["F142–H143", "Si85–N79"]}, "outcome": "Two saddles were found on the path.", "values": [{"quantity": "barrier", "definition": "The energy of saddle 1 less that of the adsorbed complex. It's the path's largest rise from a minimum to a later saddle. The path itself starts 0.89 eV above the latter, and no barrier between those two was calculated.", "eV": {"r²SCAN+rVV10": 1.64, "CCSD(T) on a cluster": 1.95, "HSE06-D3(BJ)": 1.84, "rev-vdW-DF2": 1.55, "RPBE": 2.12, "ωB97M-V on a cluster": 1.83}, "agreement": "The slab's 3 methods with dispersion span 0.29 eV, or 18% of r²SCAN+rVV10's value.", "zero_point_term_to_add_eV": {"r²SCAN+rVV10": 0.0}}, {"quantity": "saddle's energy from the gas", "definition": "The energy of saddle 1 less that of the reactants apart. It's negative where the saddle lies below the gas's level.", "eV": {"r²SCAN+rVV10": 1.47, "CCSD(T) on a cluster": 1.81, "HSE06-D3(BJ)": 1.68, "rev-vdW-DF2": 1.4, "RPBE": 2.1, "ωB97M-V on a cluster": 1.67}, "agreement": "The slab's 3 methods with dispersion agree on the sign, and span 0.28 eV, or 19% of r²SCAN+rVV10's value. RPBE, without dispersion, has the same sign as r²SCAN+rVV10.", "zero_point_term_to_add_eV": {"r²SCAN+rVV10": 0.03}}, {"quantity": "reverse barrier", "definition": "The energy of saddle 1 less that of the path's end. It's the largest such rise on the way back from the path's end.", "eV": {"r²SCAN+rVV10": 1.47, "CCSD(T) on a cluster": 1.6, "HSE06-D3(BJ)": 1.45, "rev-vdW-DF2": 1.27, "RPBE": 1.71, "ωB97M-V on a cluster": 1.5}, "agreement": "The slab's 3 methods with dispersion span 0.20 eV, or 14% of r²SCAN+rVV10's value.", "zero_point_term_to_add_eV": {"r²SCAN+rVV10": -0.08}}, {"quantity": "adsorption energy", "definition": "The energy of the adsorbed complex less that of the reactants apart. It's negative where the gas binds, before it reacts. Only places near the reacting sites were searched.", "eV": {"r²SCAN+rVV10": -0.18, "CCSD(T) on a cluster": -0.14, "HSE06-D3(BJ)": -0.16, "rev-vdW-DF2": -0.16, "RPBE": -0.02, "ωB97M-V on a cluster": -0.15}, "agreement": "The slab's 3 methods with dispersion agree on the sign, and span 0.02 eV, or 11% of r²SCAN+rVV10's value.", "zero_point_term_to_add_eV": {"r²SCAN+rVV10": 0.04}}, {"quantity": "reaction energy", "definition": "The energy of the path's end less that of the reactants apart. It's negative where the step releases energy. The product is the minimum in which this path ends, and may not be the lowest.", "eV": {"r²SCAN+rVV10": 0.0, "CCSD(T) on a cluster": 0.21, "HSE06-D3(BJ)": 0.24, "rev-vdW-DF2": 0.13, "RPBE": 0.39, "ωB97M-V on a cluster": 0.17}, "agreement": "The slab's 3 methods with dispersion span 0.24 eV.", "zero_point_term_to_add_eV": {"r²SCAN+rVV10": 0.11}}, {"quantity": "reaction energy to the lowest product found", "definition": "The same equation's energy, to the lowest product of a separate search over sites and conformers, which a learned potential proposed and DFT relaxed. No path to that product was calculated. This case's series take this value. Its route or site: directly. In it N79 is bonded to H143, Si43 and Si67; Si85 is bonded to F142, N99, N94 and Cl133; F142 is bonded to Si85; H143 is bonded to N79.", "eV": {"r²SCAN+rVV10": -0.1, "HSE06-D3(BJ)": 0.14, "rev-vdW-DF2": 0.03, "RPBE": 0.28}, "agreement": "The slab's 3 methods with dispersion disagree on the sign, and span 0.24 eV. RPBE, without dispersion, has the opposite sign to r²SCAN+rVV10."}], "rate_constants": {"about": "log₁₀ of rates in s⁻¹ over one saddle at one site, by harmonic transition-state theory. Each takes its method's energies, and r²SCAN+rVV10's quantum vibrations of the atoms that the zero-point terms cover, with those under 50 cm⁻¹ raised to that. The spread is that of the methods with dispersion. It isn't the whole error, since tunnelling, other paths, anharmonic motion and the other atoms' entropy are left out. None is given where a barrier is too low for the theory, or from a molecule that the method binds by under 3kT. They haven't been checked against measurements, and aren't rates of growth or etching.", "tables": [{"of": "From the gas over saddle 1. It's for a free site and an ideal gas at 1 Torr, and holds while adsorbed molecules mostly desorb again. None is given where they would mostly fill the site.", "rates": [{"celsius": 25, "log10_per_second": {"r²SCAN+rVV10": -22.6, "CCSD(T) on a cluster": -28.4, "HSE06-D3(BJ)": -26.3, "rev-vdW-DF2": -21.5, "RPBE": -33.3, "ωB97M-V on a cluster": -26.1}, "spread_in_decades": 6.9}, {"celsius": 250, "log10_per_second": {"r²SCAN+rVV10": -12.0, "CCSD(T) on a cluster": -15.3, "HSE06-D3(BJ)": -14.1, "rev-vdW-DF2": -11.3, "RPBE": -18.0, "ωB97M-V on a cluster": -13.9}, "spread_in_decades": 4.0}, {"celsius": 600, "log10_per_second": {"r²SCAN+rVV10": -6.2, "CCSD(T) on a cluster": -8.2, "HSE06-D3(BJ)": -7.5, "rev-vdW-DF2": -5.8, "RPBE": -9.9, "ωB97M-V on a cluster": -7.4}, "spread_in_decades": 2.4}]}, {"of": "From the adsorbed complex over saddle 1. The molecule can desorb instead, so this doesn't rank gases by how readily they react.", "rates": [{"celsius": 25, "log10_per_second": {"r²SCAN+rVV10": -16.6, "CCSD(T) on a cluster": -21.9, "HSE06-D3(BJ)": -19.9, "rev-vdW-DF2": -15.1, "RPBE": null, "ωB97M-V on a cluster": -19.7}, "spread_in_decades": 6.8}, {"celsius": 250, "log10_per_second": {"r²SCAN+rVV10": -5.0, "CCSD(T) on a cluster": null, "HSE06-D3(BJ)": null, "rev-vdW-DF2": null, "RPBE": null, "ωB97M-V on a cluster": null}}]}, {"of": "Backwards from the path's end over saddle 1.", "rates": [{"celsius": 25, "log10_per_second": {"r²SCAN+rVV10": -11.0, "CCSD(T) on a cluster": -13.2, "HSE06-D3(BJ)": -10.7, "rev-vdW-DF2": -7.6, "RPBE": -15.1, "ωB97M-V on a cluster": -11.6}, "spread_in_decades": 5.6}, {"celsius": 250, "log10_per_second": {"r²SCAN+rVV10": -0.8, "CCSD(T) on a cluster": -2.1, "HSE06-D3(BJ)": -0.7, "rev-vdW-DF2": 1.1, "RPBE": -3.2, "ωB97M-V on a cluster": -1.2}, "spread_in_decades": 3.2}, {"celsius": 600, "log10_per_second": {"r²SCAN+rVV10": 4.6, "CCSD(T) on a cluster": 3.8, "HSE06-D3(BJ)": 4.7, "rev-vdW-DF2": 5.7, "RPBE": 3.2, "ωB97M-V on a cluster": 4.3}, "spread_in_decades": 1.9}]}]}, "states": {"about": "All of these are r²SCAN+rVV10's, unless a key names another method. An atom's number is its place in the cell, and a bonded neighbour is any atom within about 1.3 times the sum of the covalent radii, which at a saddle can be a mere contact. Energies count from the surface before the step, with any arriving gas far away. An imaginary wavenumber is from DFT's curvature along a direction that the optimiser's model gave, so its size is roughly a lower limit. Stiff vibrations are the harmonic ones above 1300 cm⁻¹, of the atoms around the reacting bonds alone. A slab's gap and edges are those of the whole thin slab at its k-points, surface states and underside included, so they aren't the material's own. Where a molecule has no bound empty level, its LUMO is a state of its box. The dipole is the whole cell's, and is positive where its positive end is on top. Bader's charges are from VASP's smooth valence density, in basins that critic2 found, and in tests lay up to 0.23 e from those of our DFT code (about 6% of Si's, and 10% of H's). ", "in_order": [{"state": "the surface before the step", "is": "a minimum", "lengths_Å": {"Si85–N79": 1.73}, "stiff_vibrations_per_cm": [3522], "bonded_neighbours_Å": {"N79": "Si85 1.73, Si67 1.73, Si43 1.74", "Si85": "N99 1.69, N94 1.71, N79 1.73, Cl133 2.07"}, "bader_charges_e": {"N79": -2.32, "Si85": 3.06}, "gap_eV": {"r²SCAN+rVV10": 4.57, "HSE06-D3(BJ)": 4.97}, "band_edges_from_the_vacuum_eV": {"r²SCAN+rVV10": {"highest_filled": -6.42, "lowest_empty": -1.85}, "HSE06-D3(BJ)": {"highest_filled": -7.06, "lowest_empty": -2.09}}, "dipole_e_Å": -1.08}, {"state": "the arriving gas", "is": "a molecule of HF", "lengths_Å": {"F142–H143": 0.92}, "stiff_vibrations_per_cm": [4055], "bonded_neighbours_Å": {"F142": "H143 0.92", "H143": "F142 0.92"}, "bader_charges_e": {"F142": -0.77, "H143": 0.77}, "homo_lumo_gap_eV": {"r²SCAN+rVV10": 9.72, "HSE06-D3(BJ)": 10.73}}, {"state": "the adsorbed complex", "is": "a minimum off the path, the lowest that was found with the gas whole, which may lie at another site", "energy_eV": -0.18, "lengths_Å": {"F142–H143": 0.93, "H143–Cl136": 2.33, "F142–Cl136": 3.23}, "stiff_vibrations_per_cm": [3519, 3886], "bonded_neighbours_Å": {"Cl136": "Si88 2.08", "F142": "H143 0.93", "H143": "F142 0.93"}, "bader_charges_e": {"Cl136": -0.76, "F142": -0.82, "H143": 0.79, "sum over the atoms from the gas": -0.03}, "gap_eV": {"r²SCAN+rVV10": 4.58, "HSE06-D3(BJ)": 5.0}, "dipole_e_Å": -1.4}, {"state": "the path's start", "is": "a minimum", "energy_eV": 0.71, "lengths_Å": {"Si85–F142": 3.34, "N79–H143": 1.54, "F142–H143": 0.98, "Si85–N79": 1.75}}, {"state": "saddle 1", "is": "a saddle", "energy_eV": 1.47, "lengths_Å": {"Si85–F142": 2.19, "N79–H143": 1.12, "F142–H143": 1.42, "Si85–N79": 1.85}, "angles_deg": {"H143–F142–Si85": 65, "N79–Si85–F142": 71, "F142–H143–N79": 136, "Si85–N79–H143": 83}, "imaginary_wavenumber_per_cm": 304, "stiff_vibrations_per_cm": [1448, 2185, 3441], "bonded_neighbours_Å": {"N79": "H143 1.12, Si43 1.81, Si67 1.82, Si85 1.85", "Si85": "N99 1.71, N94 1.74, N79 1.85, Cl133 2.06, F142 2.19", "F142": "Si85 2.19", "H143": "N79 1.12"}, "bader_charges_e": {"N79": -2.15, "Si85": 3.04, "F142": -0.81, "H143": 0.56, "sum over the atoms from the gas": -0.26}, "gap_eV": {"r²SCAN+rVV10": 4.51, "HSE06-D3(BJ)": 4.92}, "dipole_e_Å": -1.21}, {"state": "intermediate 1", "is": "a minimum", "energy_eV": 0.99, "lengths_Å": {"Si85–F142": 1.68, "N79–H143": 1.04, "F142–H143": 2.11, "Si85–N79": 1.94}}, {"state": "saddle 2", "is": "a saddle", "energy_eV": 1.12, "lengths_Å": {"Si85–F142": 1.64, "N79–H143": 1.03, "F142–H143": 2.19, "Si85–N79": 2.16}, "angles_deg": {"H143–F142–Si85": 75, "N79–Si85–F142": 80, "F142–H143–N79": 93, "Si85–N79–H143": 88}, "stiff_vibrations_per_cm": [3283, 3471], "bonded_neighbours_Å": {"N79": "H143 1.03, Si43 1.80, Si67 1.81, Si85 2.16", "Si85": "F142 1.64, N99 1.72, N94 1.77, N79 2.16, Cl133 2.13", "F142": "Si85 1.64", "H143": "N79 1.03"}, "bader_charges_e": {"N79": -1.97, "Si85": 3.08, "F142": -0.87, "H143": 0.44, "sum over the atoms from the gas": -0.43}, "gap_eV": {"r²SCAN+rVV10": 4.53, "HSE06-D3(BJ)": 4.94}, "dipole_e_Å": -1.36}, {"state": "the path's end", "is": "a minimum", "energy_eV": 0.0, "lengths_Å": {"Si85–F142": 1.6, "N79–H143": 1.02, "F142–H143": 2.42, "Si85–N79": 2.92}, "stiff_vibrations_per_cm": [1320, 3289, 3409], "bonded_neighbours_Å": {"N79": "H143 1.02, Si43 1.70, Si67 1.71", "Si85": "F142 1.60, N94 1.69, N99 1.71, Cl133 2.05", "F142": "Si85 1.60", "H143": "N79 1.02"}, "bader_charges_e": {"N79": -2.03, "Si85": 3.1, "F142": -0.86, "H143": 0.47, "sum over the atoms from the gas": -0.39}, "gap_eV": {"r²SCAN+rVV10": 4.6, "HSE06-D3(BJ)": 4.98}, "dipole_e_Å": -1.14}]}, "structures": {"about": "Positions in Å of the reacting groups and the atoms that hold them, with the vacuum along +z. The minima and saddles are r²SCAN+rVV10's. The slab is periodic in its plane, so two bonded atoms may be printed a cell apart.", "the path's start": "Si43 1.52 2.24 10.08; Si67 2.73 -0.25 11.55; N79 1.96 1.35 11.54; Si85 1.54 2.23 13.00; N94 2.19 3.80 13.05; N99 -0.14 2.37 12.90; Cl133 2.03 1.34 14.79; F142 -0.08 -0.03 11.14; H143 0.67 0.53 11.43", "saddle 1": "Si43 1.49 2.23 10.08; Si67 2.77 -0.29 11.56; N79 1.82 1.27 11.58; Si85 1.37 2.17 13.13; N94 2.16 3.71 13.05; N99 -0.22 2.76 12.94; Cl133 2.03 1.40 14.92; F142 0.20 0.33 13.01; H143 0.90 0.68 11.82", "saddle 2": "Si43 1.50 2.23 10.09; Si67 2.74 -0.27 11.56; N79 1.79 1.27 11.59; Si85 1.33 2.22 13.48; N94 2.14 3.72 13.02; N99 -0.25 2.68 12.99; Cl133 1.93 2.39 15.52; F142 0.98 0.66 13.85; H143 0.88 0.78 11.66", "the path's end": "Si43 1.51 2.21 10.09; Si67 2.69 -0.24 11.53; N79 1.91 1.27 11.44; Si85 1.24 2.58 13.97; N94 2.09 3.89 13.30; N99 -0.19 2.33 13.07; Cl133 0.67 2.70 15.93; F142 2.25 1.35 14.14; H143 1.09 1.16 12.03"}, "notes_on_the_results": {"doubts": ["The crystal's own narrow channels run straight through the slab, to its held back. Its lowest empty level lies at its back.", "The path's start lies 0.89 eV above the adsorbed complex. No path up to it was converged, so a higher saddle may lie there."]}, "run_times": ["search for the lowest product with the learned potential PET-MAD and D3(BJ) (143 atoms): 612 s on 16 vCPUs (AMD EPYC).", "search for the step's paths with the learned potential PET-MAD and D3(BJ) (143 atoms): 2,943 s on 16 vCPUs (AMD EPYC).", "starts for a second search with the learned potential PET-MAD and D3(BJ) (143 atoms): 384 s on 8 vCPUs (AMD EPYC).", "searches for saddles and their ends with a learned potential, and not DFT (143 atoms): 65 s on one shared H100.", "single points on a second search's paths with the learned potential PET-MAD and D3(BJ) (143 atoms): 138 s on 4 vCPUs (AMD EPYC).", "first guesses at the step's saddles with the learned potential PET-MAD and D3(BJ) (143 atoms): 338 s on 16 vCPUs (AMD EPYC).", "relaxations with a learned potential, and not DFT (143 atoms): 46 s on one shared H100.", "checks of the proposed structures with the learned potential PET-MAD and D3(BJ) (143 atoms): 31 s on 8 vCPUs (AMD EPYC).", "single points of a molecule or a capped cluster in HSE06-D3(BJ), ωB97M-V, r²SCAN+rVV10, in a triple-zeta basis, in PySCF, 6 runs (2 to 19 atoms): 10 to 149 s each on 8 vCPUs (AMD EPYC).", "CCSD(T) of a molecule or a capped cluster in a triple-zeta basis, with MP2 in a quadruple-zeta one, in PySCF, 5 runs (17 to 19 atoms): 252 to 526 s each on 16 vCPUs (AMD EPYC, Intel Xeon).", "CCSD(T) of a molecule or a capped cluster in a triple-zeta basis, with MP2 in a quadruple-zeta one, in PySCF (2 atoms): 10 s on 8 vCPUs (AMD EPYC)."]}